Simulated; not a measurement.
{"title": "PH₃(g) → PH₂* + H*, at the two atoms of one dimer (bare Ge and bare Ge) on Ge(001)-2×1, strained by +1.5% in its plane", "sort": "dissociative adsorption", "process": "epitaxy on Ge from the vapour, or its doping, pretreatment or contamination", "equation": "PH₃(g) → PH₂* + H*", "surface": "Ge(001)-2×1, strained by +1.5% in its plane: rows of dimers, eight to a cell. It is clean. The site is the two atoms of one dimer (Ge and Ge), which are bare. In the equation, * marks a group on the surface.", "molecules": ["phosphine"], "series": [{"series": "dissociative adsorption, as the strain changes (reaction: PH₃(g) → PH₂* + H*; crystal: Ge; face: (001)-2×1; cover of the other sites: none; at the two atoms of one dimer (bare Ge and bare Ge))", "what_changes": "the strain", "here": "strained by +1.5% in its plane"}, {"series": "dissociative adsorption, as the crystal changes (reaction: PH₃(g) → PH₂* + H*; face: (001)-2×1; cover of the other sites: none; site: the two atoms of one dimer; strain: strained by +1.5% in its plane)", "what_changes": "the crystal", "here": "Ge, at the two atoms of one dimer (bare Ge and bare Ge)"}, {"series": "dissociative adsorption, as the reaction changes (crystal: Ge; face: (001)-2×1; cover of the other sites: none; strain: strained by +1.5% in its plane; at the two atoms of one dimer (bare Ge and bare Ge))", "what_changes": "the reaction", "here": "PH₃(g) → PH₂* + H*"}], "method": {"slab": "The slab has 7 atomic layers, and was built, before its strain, at the bulk's r²SCAN+rVV10 lattice constants. Its lowest two layers are held, as is the underside's ending of H. The top's reconstruction and cover were chosen, and weren't tested against others. For this record DFT relaxed all but the 64 held atoms of the slab's 144 (Ge₁₁₂H₃₂), in a periodic cell of 16.24 by 16.24 Å at 90° (2.64 nm²) that is 25 Å high.", "dft": "Plane-wave PAW DFT in our DFT code, with a cutoff of 510 eV (around which the plane waves fade out), the single k-point (0.25, 0.25), Gaussian smearing of 0.02 eV and a dipole correction. Each gas is one molecule in a box, at the same cutoff. Structures were converged on r²SCAN+rVV10's own forces, to 0.03 eV/Å unless a doubt says otherwise, by our optimiser, in which a learned potential only chooses the next point. Each energy is then a single point with a search for lower electronic states, magnetic ones included. The values in HSE06-D3(BJ), rev-vdW-DF2 and RPBE are such single points on r²SCAN+rVV10's structures, and not those methods' own minima or saddles. RPBE has no dispersion term, so can put a state that dispersion binds, as it does a large adsorbed molecule, far too high.", "search": "Paths were searched with the potential PET-MAD (PET-MAD-S 1.6, learned from r²SCAN without spin), with D3(BJ) added. From 2 choices of reacting atoms it relaxed 212 poses with the bonds half made, tried to climb from 22 of them to saddles, and drove the bonds from 20 other starts, and found 41 paths, repeats included. Some of those tries were on this slab with its other bare atoms of group IV capped by H, since the potential can let them catch the fragments. A saddle from there was only a first guess on the bare slab. 3 of the lowest paths were then tried in DFT. The record gives one that runs downhill from the gas if there is one, and otherwise the lowest, preferring those without side reactions. Each saddle has a negative curvature in DFT, and was followed down on both sides. A lower path, or another reaction altogether, may exist. Any barrier between the gas and the path's start wasn't searched for in DFT.", "zero_point_terms": "They are harmonic, from the vibrations of 10 atoms at and around the reacting bonds, with all the others held. Each is for r²SCAN+rVV10's own states, and needn't suit a method whose value is between others.", "warnings": "The optimiser's points go through the program's interface for dynamics, which can warn of a trajectory's energy whenever the search jumps to an unrelated structure. A real change of electronic state at a given structure shows against its single point, and is then listed as a doubt."}, "known_errors": ["This sort of step missed our check against measurements. Against 3 measured activation energies of hydrides' and HCl's sticking on Si(001) and Ge(001), with zero-point terms added and the lowest of our mechanisms for each, r²SCAN+rVV10 was off by 0.33 eV on average (98% of their mean size), and too low in each. On the same structures the error was 0.26 eV (77%) in HSE06-D3(BJ), 0.21 eV (62%) in rev-vdW-DF2, 0.19 eV (57%) in RPBE. An apparent activation energy of sticking is only a rough measure of the saddle's energy from the gas.", "In 94 random steps of this kind, a second search with two to four times the tries found a path more than 0.1 eV lower, or one with no barrier, in 6, where barriers averaged 1.0 eV. Six slower ones hadn't ended, and neither search can find a mechanism that wasn't among its routes.", "On our structures, mostly of non-metals, VASP's single points repeated 133 of r²SCAN+rVV10's barriers to 0.008 eV on average (1% of their mean size), and 159 reaction energies to 0.012 eV (1%). A finer k-mesh moved such values by under 0.01 eV on average (under 1%), and by 0.17 eV at most.", "Energies are electronic ones, extrapolated to no smearing, with no zero-point, thermal or entropy terms and no spin–orbit coupling. They hold for this slab and coverage, and the slab's size wasn't varied for this case."], "reacting_bonds": {"site_and_mechanism": "PH₂ goes to a surface Ge atom and H to the other", "bonds_to_form": ["P145–Ge11", "H146–Ge12"], "bonds_to_break": ["P145–H146"]}, "outcome": "One saddle was found on the path.", "values": [{"quantity": "barrier", "definition": "The energy of the saddle less that of the path's start.", "eV": {"r²SCAN+rVV10": 0.82, "HSE06-D3(BJ)": 0.93, "rev-vdW-DF2": 0.86, "RPBE": 0.84}, "agreement": "The slab's 3 methods with dispersion span 0.11 eV, or 13% of r²SCAN+rVV10's value.", "zero_point_term_to_add_eV": {"r²SCAN+rVV10": -0.11}}, {"quantity": "saddle's energy from the gas", "definition": "The energy of the saddle less that of the reactants apart. It's negative where the saddle lies below the gas's level.", "eV": {"r²SCAN+rVV10": -0.22, "HSE06-D3(BJ)": -0.19, "rev-vdW-DF2": 0.03, "RPBE": 0.43}, "agreement": "The slab's 3 methods with dispersion lie on both sides of zero, and span 0.25 eV, or 114% of r²SCAN+rVV10's value. RPBE, without dispersion, has the opposite sign to r²SCAN+rVV10.", "zero_point_term_to_add_eV": {"r²SCAN+rVV10": -0.02}}, {"quantity": "reverse barrier", "definition": "The energy of the saddle less that of the path's end.", "eV": {"r²SCAN+rVV10": 1.37, "HSE06-D3(BJ)": 1.43, "rev-vdW-DF2": 1.24, "RPBE": 1.29}, "agreement": "The slab's 3 methods with dispersion span 0.19 eV, or 14% of r²SCAN+rVV10's value.", "zero_point_term_to_add_eV": {"r²SCAN+rVV10": -0.06}}, {"quantity": "adsorption energy", "definition": "The energy of the path's start less that of the reactants apart. It's negative where the gas binds. In that state Ge11–P145 formed already, though none of the step's bonds has parted. Only places near the reacting sites were searched.", "eV": {"r²SCAN+rVV10": -1.04, "HSE06-D3(BJ)": -1.12, "rev-vdW-DF2": -0.83, "RPBE": -0.41}, "agreement": "The slab's 3 methods with dispersion agree on the sign, and span 0.29 eV, or 28% of r²SCAN+rVV10's value. RPBE, without dispersion, has the same sign as r²SCAN+rVV10.", "zero_point_term_to_add_eV": {"r²SCAN+rVV10": 0.09}}, {"quantity": "reaction energy", "definition": "The energy of the path's end less that of the reactants apart. It's negative where the step releases energy. The product is the minimum in which this path ends, and may not be the lowest.", "eV": {"r²SCAN+rVV10": -1.58, "HSE06-D3(BJ)": -1.61, "rev-vdW-DF2": -1.21, "RPBE": -0.85}, "agreement": "The slab's 3 methods with dispersion agree on the sign, and span 0.40 eV, or 25% of r²SCAN+rVV10's value. RPBE, without dispersion, has the same sign as r²SCAN+rVV10.", "zero_point_term_to_add_eV": {"r²SCAN+rVV10": 0.04}}], "rate_constants": {"about": "log₁₀ of rates in s⁻¹ over one saddle at one site, by harmonic transition-state theory. Each takes its method's energies, and r²SCAN+rVV10's quantum vibrations of the atoms that the zero-point terms cover, with those under 50 cm⁻¹ raised to that. The spread is that of the methods with dispersion. It isn't the whole error, since tunnelling, other paths, anharmonic motion and the other atoms' entropy are left out. None is given where a barrier is too low for the theory, or from a molecule that the method binds by under 3kT. They haven't been checked against measurements, and aren't rates of growth or etching.", "tables": [{"of": "From the gas over the saddle. It's for a free site and an ideal gas at 1 Torr, and holds while adsorbed molecules mostly desorb again. None is given where they would mostly fill the site.", "rates": [{"celsius": 300, "log10_per_second": {"r²SCAN+rVV10": 3.9, "HSE06-D3(BJ)": 3.6, "rev-vdW-DF2": 1.7, "RPBE": -1.8}, "spread_in_decades": 2.2}, {"celsius": 400, "log10_per_second": {"r²SCAN+rVV10": 3.6, "HSE06-D3(BJ)": 3.4, "rev-vdW-DF2": 1.8, "RPBE": -1.2}, "spread_in_decades": 1.8}, {"celsius": 500, "log10_per_second": {"r²SCAN+rVV10": 3.5, "HSE06-D3(BJ)": 3.3, "rev-vdW-DF2": 1.9, "RPBE": -0.8}, "spread_in_decades": 1.6}]}, {"of": "From the path's start over the saddle. The molecule can desorb instead, so this doesn't rank gases by how readily they react.", "rates": [{"celsius": 300, "log10_per_second": {"r²SCAN+rVV10": 5.9, "HSE06-D3(BJ)": 4.9, "rev-vdW-DF2": 5.6, "RPBE": 5.7}, "spread_in_decades": 1.0}, {"celsius": 400, "log10_per_second": {"r²SCAN+rVV10": 6.8, "HSE06-D3(BJ)": 6.0, "rev-vdW-DF2": 6.6, "RPBE": 6.7}, "spread_in_decades": 0.8}, {"celsius": 500, "log10_per_second": {"r²SCAN+rVV10": 7.6, "HSE06-D3(BJ)": 6.8, "rev-vdW-DF2": 7.3, "RPBE": 7.4}, "spread_in_decades": 0.8}]}, {"of": "Backwards from the path's end over the saddle.", "rates": [{"celsius": 300, "log10_per_second": {"r²SCAN+rVV10": 1.1, "HSE06-D3(BJ)": 0.6, "rev-vdW-DF2": 2.3, "RPBE": 1.8}, "spread_in_decades": 1.7}, {"celsius": 400, "log10_per_second": {"r²SCAN+rVV10": 2.9, "HSE06-D3(BJ)": 2.4, "rev-vdW-DF2": 3.8, "RPBE": 3.4}, "spread_in_decades": 1.4}, {"celsius": 500, "log10_per_second": {"r²SCAN+rVV10": 4.1, "HSE06-D3(BJ)": 3.8, "rev-vdW-DF2": 5.0, "RPBE": 4.7}, "spread_in_decades": 1.2}]}]}, "notes": ["HSE06-D3(BJ)'s values are less sure, since the program warned of the saddle (dispersion reference change)."], "states": {"about": "All of these are r²SCAN+rVV10's, unless a key names another method. An atom's number is its place in the cell, and a bonded neighbour is any atom within about 1.3 times the sum of the covalent radii, which at a saddle can be a mere contact. Energies count from the surface before the step, with any arriving gas far away. An imaginary wavenumber is from DFT's curvature along a direction that the optimiser's model gave, so its size is a lower limit. Stiff vibrations are the harmonic ones above 1300 cm⁻¹, of the atoms around the reacting bonds alone. Bader's charges are left out where their basins were doubtful, and on a slab with covalent bonds between like atoms, where their signs can mislead. Löwdin's are on another scale, and are too positive by the electrons that their orbitals miss, as their mean shows. A slab's gap and edges are those of the whole thin slab at its k-points, surface states and underside included, so they aren't the material's own. Those points omit Γ, so they can overstate even the slab's gap, and serve only to compare states. Where a molecule has no bound empty level, its LUMO is a state of its box. The dipole is the whole cell's, and is positive where its positive end is on top.", "in_order": [{"state": "the surface before the step", "is": "a minimum", "bonded_neighbours_Å": {"Ge11": "Ge23 2.46, Ge27 2.46, Ge12 2.54", "Ge12": "Ge11 2.54, Ge24 2.54, Ge28 2.54"}, "loewdin_charges_e": {"Ge11": 0.2, "Ge12": -0.09, "mean of all atoms": 0.03}, "gap_eV": {"r²SCAN+rVV10": 0.62, "HSE06-D3(BJ)": 0.96}, "band_edges_from_the_vacuum_eV": {"r²SCAN+rVV10": {"highest_filled": -5.13, "lowest_empty": -4.51}, "HSE06-D3(BJ)": {"highest_filled": -5.22, "lowest_empty": -4.25}}, "dipole_e_Å": -0.1}, {"state": "the arriving gas", "is": "a molecule of PH₃", "lengths_Å": {"P145–H146": 1.42}, "stiff_vibrations_per_cm": [2395, 2403, 2405], "bonded_neighbours_Å": {"P145": "H146 1.42, H147 1.42, H148 1.42", "H146": "P145 1.42"}, "loewdin_charges_e": {"P145": 0.06, "H146": 0.04, "mean of all atoms": 0.05}, "homo_lumo_gap_eV": {"r²SCAN+rVV10": 6.77, "HSE06-D3(BJ)": 6.92}}, {"state": "the path's start", "is": "a minimum", "energy_eV": -1.04, "lengths_Å": {"P145–Ge11": 2.39, "H146–Ge12": 4.35, "P145–H146": 1.41}, "stiff_vibrations_per_cm": [2392, 2442, 2454], "bonded_neighbours_Å": {"Ge11": "P145 2.39, Ge23 2.49, Ge27 2.50, Ge12 2.60", "Ge12": "Ge28 2.56, Ge24 2.56, Ge11 2.60", "P145": "H147 1.41, H146 1.41, H148 1.41, Ge11 2.39", "H146": "P145 1.41"}, "loewdin_charges_e": {"Ge11": 0.02, "Ge12": -0.11, "P145": 0.45, "H146": 0.07, "mean of all atoms": 0.03}, "gap_eV": {"r²SCAN+rVV10": 0.63, "HSE06-D3(BJ)": 0.97}, "dipole_e_Å": 0.37}, {"state": "the saddle", "is": "a saddle", "energy_eV": -0.22, "lengths_Å": {"P145–Ge11": 2.36, "H146–Ge12": 1.95, "P145–H146": 1.64}, "angles_deg": {"H146–P145–Ge11": 86, "P145–H146–Ge12": 119}, "imaginary_wavenumber_per_cm": 882, "stiff_vibrations_per_cm": [2313, 2446], "bonded_neighbours_Å": {"Ge11": "P145 2.36, Ge23 2.47, Ge27 2.47, Ge12 2.55", "Ge12": "H146 1.95, Ge28 2.50, Ge24 2.50, Ge11 2.55", "P145": "H147 1.41, H148 1.43, H146 1.64, Ge11 2.36", "H146": "P145 1.64, Ge12 1.95"}, "loewdin_charges_e": {"Ge11": 0.02, "Ge12": -0.08, "P145": 0.24, "H146": 0.05, "mean of all atoms": 0.03}, "gap_eV": {"r²SCAN+rVV10": 0.63, "HSE06-D3(BJ)": 0.97}, "dipole_e_Å": 0.2}, {"state": "the path's end", "is": "a minimum", "energy_eV": -1.58, "lengths_Å": {"P145–Ge11": 2.34, "H146–Ge12": 1.54, "P145–H146": 3.78}, "stiff_vibrations_per_cm": [2045, 2352, 2364], "bonded_neighbours_Å": {"Ge11": "P145 2.34, Ge23 2.48, Ge27 2.48, Ge12 2.51", "Ge12": "H146 1.54, Ge28 2.47, Ge24 2.47, Ge11 2.51", "P145": "H147 1.42, H148 1.42, Ge11 2.34", "H146": "Ge12 1.54"}, "loewdin_charges_e": {"Ge11": 0.09, "Ge12": 0.11, "P145": 0.01, "H146": -0.02, "mean of all atoms": 0.03}, "gap_eV": {"r²SCAN+rVV10": 0.64, "HSE06-D3(BJ)": 0.99}, "dipole_e_Å": -0.13}]}, "structures": {"about": "Positions in Å of the reacting groups and the atoms that hold them, with the vacuum along +z. The slab is periodic in its plane, so two bonded atoms may be printed a cell apart. The minima and saddles are r²SCAN+rVV10's.", "the path's start": "Ge11 9.00 8.12 14.98; Ge12 11.51 8.12 15.69; Ge23 8.24 5.96 13.99; Ge24 12.05 6.23 14.05; Ge27 8.24 10.28 13.99; Ge28 12.05 10.01 14.05; P145 7.76 8.16 17.02; H146 7.93 7.12 17.95; H147 7.89 9.29 17.84; H148 6.36 8.12 16.83", "the saddle": "Ge11 8.88 8.11 15.00; Ge12 11.39 8.13 15.40; Ge23 8.22 5.95 14.02; Ge24 12.07 6.16 14.01; Ge27 8.22 10.29 14.03; Ge28 12.09 10.09 14.02; P145 9.00 8.02 17.35; H146 10.61 7.82 17.15; H147 9.01 9.36 17.79; H148 7.93 7.51 18.14", "the path's end": "Ge11 8.81 8.12 15.19; Ge12 11.31 8.12 15.22; Ge23 8.25 6.01 14.03; Ge24 12.07 6.11 13.98; Ge27 8.24 10.24 14.02; Ge28 12.07 10.12 13.98; P145 8.17 8.00 17.44; H146 11.87 8.12 16.65; H147 8.40 9.38 17.68; H148 6.79 8.21 17.15"}, "run_times": ["relaxations with the learned potential PET-MAD and D3(BJ) (144 atoms): 37 s on 8 vCPUs (AMD EPYC).", "r²SCAN+rVV10 relaxation in our DFT code, with the learned potential PET-MAD choosing the steps, 3 runs (144 to 148 atoms): 68 to 197 s each on 16 vCPUs (AMD EPYC).", "r²SCAN+rVV10 single point in our DFT code, with a search for lower electronic states, 6 runs (144 to 148 atoms): 164 to 498 s each on 16 vCPUs (AMD EPYC, Intel Xeon).", "search for the step's paths with the learned potential PET-MAD and D3(BJ), 2 runs (148 to 162 atoms): 1,361 to 3,118 s each on 16 vCPUs (AMD EPYC).", "r²SCAN+rVV10 relaxation of a molecule in our DFT code, with the learned potential PET-MAD choosing the steps, 2 runs (4 atoms): 12 to 22 s each on 8 vCPUs (AMD EPYC).", "r²SCAN+rVV10 single point of a molecule in our DFT code, with a search for lower electronic states (4 atoms): 16 s on 8 vCPUs (AMD EPYC).", "r²SCAN+rVV10 search for saddles and their ends in our DFT code, with the learned potential PET-MAD choosing the steps (148 atoms): 3,286 s on 16 vCPUs (AMD EPYC).", "rev-vdW-DF2 single point of a molecule in our DFT code, with a search for lower electronic states (4 atoms): 9 s on 8 vCPUs (AMD EPYC).", "RPBE single point of a molecule in our DFT code, with a search for lower electronic states (4 atoms): 6 s on 8 vCPUs (AMD EPYC).", "HSE06-D3(BJ) single point of a molecule in our DFT code, with a search for lower electronic states (4 atoms): 10 s on 8 vCPUs (AMD EPYC).", "rev-vdW-DF2 single point in our DFT code, with a search for lower electronic states (144 atoms): 136 s on 16 vCPUs (AMD EPYC).", "RPBE single point in our DFT code, with a search for lower electronic states (144 atoms): 146 s on 16 vCPUs (AMD EPYC).", "HSE06-D3(BJ) single point in our DFT code, with a search for lower electronic states (144 atoms): 35 s on one H200.", "rev-vdW-DF2 single points on 3 structures in our DFT code, with a search for lower electronic states (148 atoms): 537 s on 16 vCPUs (AMD EPYC).", "RPBE single points on 3 structures in our DFT code, with a search for lower electronic states (148 atoms): 813 s on 16 vCPUs (Intel Xeon).", "HSE06-D3(BJ) single points on 3 structures in our DFT code, with a search for lower electronic states (148 atoms): 103 s on one H200.", "r²SCAN+rVV10 force constants by finite differences in our DFT code, 4 runs (144 to 148 atoms): 790 to 3,119 s each on 16 vCPUs (AMD EPYC, Intel Xeon).", "r²SCAN+rVV10 force constants by finite differences in our DFT code (4 atoms): 36 s on 8 vCPUs (AMD EPYC)."]}